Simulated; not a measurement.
{"formula": "Hf6Ru7Ga16", "space_group": "Fm-3m", "property": "relaxed structure and formation energy", "method": {"name": "r²SCAN", "program": "dft", "known_error": "On alloys and other crystals with few anions or none in our tests, it missed measured formation enthalpies by 0.05 eV per atom and volumes by 1.5% on average. Its competing phases and elements may have used any of our builds. Put on one zero, their energies agreed within 0.13 meV per atom in nine of ten, but about one magnetic run in fifty ended in another state."}, "notes": ["A learned potential took the relaxation's first steps, and DFT finished it. No distortion of lower symmetry was looked for, except any that an order of spins or orbitals brings, so the crystal may be unstable against one.", "The values with spin–orbit coupling rest on a further run, with no atom moved. All the others leave it out.", "The hull is built from a list of measured and predicted phases of these elements, in the same method. Most of those were relaxed by a learned potential and then loosely by DFT, which in a few left the potential's cell as it was.", "In our tests the cohesive energies of 22 transition metals missed by 0.4 eV per atom on average, and a compound carries its elements' errors in proportion.", "The states at the Fermi level are averaged over about 0.1 eV.", "A label such as Ru1 counts that element's sites, in the structure's order.", "The formation energy is relative to hcp Hf, hcp Ru and α-Ga.", "Our list of phases has no other structure of this formula, so none was compared."], "structure": {"cell": {"a": 12.26}, "sites": [["Hf", "24e", 0.2852, 0, 0], ["Ru", "4a", 0, 0, 0], ["Ru", "24d", 0, 0.25, 0.25], ["Ga", "32f", 0.1235, 0.1235, 0.1235], ["Ga", "32f", 0.345, 0.345, 0.345]], "relaxed_in": "r²SCAN", "before_relaxation": {"source": "a calculated one from the Open Quantum Materials Database", "space_group": "Fm-3m", "cell": {"a": 12.36}, "sites": [["Hf", "24e", 0.2857, 0, 0], ["Ru", "4a", 0, 0, 0], ["Ru", "24d", 0, 0.25, 0.25], ["Ga", "32f", 0.1231, 0.1231, 0.1231], ["Ga", "32f", 0.3453, 0.3453, 0.3453]]}}, "values": {"formation_energy_eV_per_atom": -0.456, "energy_above_hull_meV_per_atom": 94, "cohesive_energy_eV_per_atom": 4.86, "band_gap_eV": 0.0, "states_at_fermi_level_per_eV_per_atom": 0.44, "unenhanced_sommerfeld_coefficient_mJ_per_K2_per_mol_of_atoms": 1.04, "density_g_per_cm3": 10.43, "volume_Å3_per_atom": 15.89, "magnetic_order": "none", "formation_energy_with_spin_orbit_eV_per_atom": -0.456, "band_gap_with_spin_orbit_eV": 0.0, "states_at_fermi_level_with_spin_orbit_per_eV_per_atom": 0.42, "dimensions_of_bonding": 3, "is_polar": false, "nearest_neighbours_Å": {"Ru–Ga": 2.51, "Hf–Ga": 2.78}, "neighbours": {"Hf": "8 Ga (4 at 2.78 and 4 at 2.92 Å), 5 Ru (4 at 3.10 and 1 at 3.50 Å) and 4 Hf at 3.72 Å", "Ru1": "8 Ga at 2.62 Å and 6 Hf at 3.50 Å", "Ru2": "8 Ga (4 at 2.51 and 4 at 2.67 Å) and 4 Hf at 3.10 Å", "Ga1": "4 Ru (1 at 2.62 and 3 at 2.67 Å), 6 Ga (3 at 2.77 and 3 at 3.03 Å) and 3 Hf at 2.92 Å", "Ga2": "3 Ru at 2.51 Å, 3 Ga at 2.77 Å and 3 Hf at 2.78 Å"}, "lowest_mixture_of_other_formulas": [{"formula": "RuGa3", "space_group": "P4_2/mnm", "share_of_atoms": 0.414, "formation_energy_eV_per_atom": -0.398, "structure_is_from": "the Materials Project"}, {"formula": "HfRuGa", "space_group": "P-62m", "share_of_atoms": 0.414, "formation_energy_eV_per_atom": -0.698, "structure_is_by_analogy": true}, {"formula": "Hf2Ga3", "space_group": "Fdd2", "share_of_atoms": 0.172, "formation_energy_eV_per_atom": -0.561, "structure_is_from": "the Materials Project"}], "energy_above_that_mixture_meV_per_atom": 94}, "notes_on_the_results": {"notes": ["No lower state came from starting with parallel or opposed spins."]}, "run_times": {"relaxation_and_ground_state": ["The learned potential PET-MAD, first guess at the structure, which DFT may not use (29 atoms): 9 s on 4 vCPUs (Intel Xeon).", "r²SCAN single point, 5 runs (29 atoms): from 19 s (4×4×4 k-mesh, light settings) to 42 s (4×4×4 k-mesh, spin-polarised, light settings) on 4 vCPUs (AMD EPYC), summing to 2.8 min.", "r²SCAN single point, 6 runs: from 12 s (29 atoms, 6×6×6 k-mesh) to 72 s (58 atoms, 32 k-points, spin-polarised, light settings) on 16 vCPUs (AMD EPYC), summing to 4.0 min.", "r²SCAN relaxation (29 atoms, 5×5×5 k-mesh, 4 steps): 13 s on 16 vCPUs (AMD EPYC).", "r²SCAN single point with band energies (29 atoms, 5×5×5 k-mesh, bands at 29 k-points): 17 s on 16 vCPUs (AMD EPYC).", "r²SCAN single point with density of states (29 atoms, 4×4×4 k-mesh, 8×8×8 k-mesh for the density of states): 18 s on 16 vCPUs (AMD EPYC).", "r²SCAN+SOC single point with density of states (29 atoms, 4×4×4 k-mesh, 8×8×8 k-mesh for the density of states): 54 s on 16 vCPUs (AMD EPYC).", "Together these used 1.7 vCPU-hours."]}}